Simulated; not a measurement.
{"formula": "Pb3BiV3O12", "space_group": "Cc", "property": "an insulator's quasiparticle gap, with spin–orbit coupling", "method": {"name": "G₀W₀ with spin–orbit coupling, starting from the crystal as relaxed in r²SCAN", "program": "dft", "run_in": "G₀W₀ with spin–orbit coupling", "as_run": ["G₀W₀ from r²SCAN, by the DFT code, on the structure that r²SCAN relaxed in the DFT code, with the screening's full dependence on frequency and without phonons. Each band edge is then moved as spin–orbit coupling moves it in r²SCAN."], "by_quantity": ["band gap, least direct gap: G₀W₀ from r²SCAN, plus r²SCAN's shift by spin–orbit coupling"], "in_general": "One step of many-body perturbation theory corrects the band edges, usually r²SCAN's. With elements beyond Ni, each then moves as spin–orbit coupling moves it in r²SCAN. Excitons and phonons are left out. On 23 heavy-atom crystals it missed measured gaps by 0.2 eV on average and 0.9 at worst, mostly too wide. Beyond those, CsF's was 0.8 too narrow. Those tests extrapolated the basis, where this calculation takes the DFT code's correction for it, and their errors needn't hold where compact d or f levels form a band edge. The DFT code calculates the quasiparticle levels, and r²SCAN's with and without the coupling. Our own scripts extrapolate the first in k-points, apply the DFT code's correction for the incomplete basis, interpolate them onto the crystal's denser bands, and add the coupling's effect.", "caveats": ["No parameter was fitted to measurement, but r²SCAN is G₀W₀'s usual start here because it came nearest to measured gaps in tests, which may have included this crystal.", "The real crystal is cubic, with Pb and Bi mixed on one site. This is an ordered model of it."]}, "notes": ["G₀W₀ from r²SCAN, by the DFT code, on the structure that r²SCAN relaxed in the DFT code, with the screening's full dependence on frequency and without phonons. Each band edge is then moved as spin–orbit coupling moves it in r²SCAN."], "caution": "Some of these results are doubtful; see the notes after them.", "structure": {"cell": {"a": 10.793, "b": 15.259, "c": 9.339, "beta": 125.29}, "sites": [["Pb", "4a", 0, -0.0011, 0], ["Pb", "4a", 0.0828, 0.4217, 0.3463], ["Pb", "4a", 0.0958, 0.2506, 0.6848], ["Bi", "4a", 0.3375, 0.1646, 0.3456], ["V", "4a", 0.2526, 0.3719, 0.0987], ["V", "4a", 0.3135, 0.0628, 0.9693], ["V", "4a", 0.4429, 0.3104, 0.7148], ["O", "4a", 0.0514, 0.1165, 0.1912], ["O", "4a", 0.068, 0.3469, 0.9228], ["O", "4a", 0.1491, 0.0799, 0.7709], ["O", "4a", 0.2529, 0.3288, 0.5703], ["O", "4a", 0.2594, 0.4041, 0.2769], ["O", "4a", 0.2826, 0.0776, 0.1304], ["O", "4a", 0.3141, 0.4564, 0.037], ["O", "4a", 0.3626, 0.2798, 0.1536], ["O", "4a", 0.3806, 0.0427, 0.4876], ["O", "4a", 0.4449, 0.1335, 0.9941], ["O", "4a", 0.4794, 0.2067, 0.6742], ["O", "4a", 0.4879, 0.3211, 0.9214]], "relaxed_in": "r²SCAN", "starting_structure": "a calculated one from the Materials Project"}, "values": {"band_gap_by_G₀W₀_plus_r²SCAN's_shift_by_spin–orbit_coupling_in_eV": 3.91, "least_direct_gap_by_G₀W₀_plus_r²SCAN's_shift_by_spin–orbit_coupling_in_eV": 4.05, "excess_of_the_least_direct_gap_over_the_band_gap_by_G₀W₀_plus_r²SCAN's_shift_by_spin–orbit_coupling_in_eV": 0.15}, "notes_on_the_results": {"notes": ["Band gap in G₀W₀, with spin–orbit coupling: 3.91 eV, indirect, from the zone-boundary point k = (1, 0, −0.5) to a point near k = (0.33, 1, −0.08). The least direct gap is 4.05 eV, at a point near k = (0.03, 1, −0.43). Here k is in the reciprocal axes of the conventional cell. Without the coupling the band gap is 4.15 eV. The steps and the error that follow are of that gap.", "In r²SCAN, G₀W₀'s two edge states lie 2.88 eV apart. With bare exact exchange in place of r²SCAN's exchange and correlation they would lie 12.9 eV apart, so screening takes back 8.8 eV. The quasiparticles' weights Z are 0.77 at the top and 0.73 at the bottom.", "Convergence: 8 k-points, with the screening and the empty bands cut off at 100 eV, give an unconverged 4.45 eV between the final edge states. Extrapolating the mesh, from 4 and 8 points, changes that by −0.02 eV. The DFT code's own correction for the incomplete basis, taken from two further runs on that finer mesh, one without it and one with it and with the program's own choice of bands and screening cutoff, changes those states' separation by −0.28 eV. The numerical error is about ±0.25 eV, mostly from the basis. That error's share from the basis isn't measured for this crystal, but is taken as 40% of the correction, and at least 0.25 eV.", "The compact d levels of V converge very slowly with the basis in GW, so where they form a band edge, the gap rests on the DFT code's correction for that basis, and may be off by a few tenths of an eV. But its accuracy isn't established for V, where the error may be larger."], "on_the_method": {"caveats": ["The compact d levels of V converge very slowly with the basis in GW, so where they form a band edge, the gap rests on the DFT code's correction for that basis, and may be off by a few tenths of an eV. But its accuracy isn't established for V, where the error may be larger.", "The numerical error is about ±0.25 eV, mostly from the basis. That error's share from the basis isn't measured for this crystal, but is taken as 40% of the correction, and at least 0.25 eV."], "uncertainty_of_the_calculation": {"band gap": "0.25 eV"}}}, "run_times": {"this_calculation": ["G₀W₀@r²SCAN quasiparticle energies with their ground state (38 atoms, 4 k-points, 1,593 bands, 100 eV screening cutoff): 60 s on 16 vCPUs (AMD EPYC).", "G₀W₀@r²SCAN quasiparticle energies with their ground state (38 atoms, 2×2×2 k-mesh, 1,593 bands, 100 eV screening cutoff): 44 s on 60 vCPUs (AMD EPYC).", "G₀W₀@r²SCAN quasiparticle energies without the basis correction, with their ground state (38 atoms, 2×2×2 k-mesh, 1,593 bands, 100 eV screening cutoff): 2.3 min on 16 vCPUs (Intel Xeon).", "G₀W₀@r²SCAN quasiparticle energies with the basis correction, with their ground state (38 atoms, 2×2×2 k-mesh, 1,007 bands, 101 eV screening cutoff): 2.3 min on 16 vCPUs (Intel Xeon).", "r²SCAN single point with band energies, 2 runs (38 atoms, 3×3×3 k-mesh): 19 s (bands at 1 k-point) and 19 s (bands at 2 k-points) on 16 vCPUs (AMD EPYC).", "r²SCAN+SOC single point with band energies (38 atoms, 3×3×3 k-mesh, with a search for the band edges over many further k-points): 91 s on 16 vCPUs (AMD EPYC).", "Together these used 2.8 vCPU-hours."]}}